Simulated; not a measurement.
{"formula": "GaP", "space_group": "F-43m", "property": "a dopant's or impurity's charge states, levels and formation energy", "of": {"defect": "interstitial Cl"}, "series": ["Guests between the atoms in GaP (F-43m)", "Cl between the atoms in different crystals"], "results": {"r²SCAN": {"method": {"name": "r²SCAN supercell at one k-point, searched from several starting structures in PBEsol, corrected for its size, and set against HSE06's band edges, with the energies of the states that are stable or nearly so from a larger supercell of 128 atoms", "program": "VASP 6.6.1 for the supercells and the alignment of the band edges, and our DFT code for the host's permittivities, gap in HSE06 and competing phases, with our own scripts for the search, the relaxations and the size correction", "known_error": "As it's run here, against 10 measured levels of interstitials (all in Si or Ge), this method was 0.08 eV off on average, or 7% of the gap (18% at worst), where guessing mid-gap is 27% off. Any that it didn't find in the gap (2) count as at its edge. That passed our mark. The tests of the method as it's run here weren't blind: the calculation, and our rules for which values count, were refined after results on those cases had been seen, though nothing was fitted to them. Formation energies were checked only for 8 interstitial 3d metals in Si, and were 0.43 eV (16%) from measured ones on average, and mostly too low.", "formation_energies": "They are VASP's, all lowered by 0.03 eV, which is our DFT code's difference from it on single points at a charge of +1, each with its own elements. That is because VASP's PAW files here are lighter."}, "values": {"host_band_gap_in_HSE06_eV": 2.26, "stable_charges": [1, -1], "transition_levels": [{"charges": "+1/-1", "above_valence_band_eV": 1.62, "below_conduction_band_eV": 0.64}], "formation_energy_with_fermi_level_at_valence_band_top_eV": {"+1": 2.7, "-1": 5.93}, "formation_energy_with_fermi_level_in_mid_gap_eV": 3.83, "growth_for_these_energies": {"favours_the_defect": "most", "chemical_potentials_from_elements_at_0_K_eV": {"Cl": -1.4}, "in_equilibrium_with": ["elemental P", "solid GaCl₃ from the Materials Project"]}}, "bader_charges": {"method": "Bader's partition of r²SCAN's density in our DFT code, on VASP's structures and spins, in units of e. They are usually much smaller than formal charges.", "by_the_cell's_charge": {"+1": {"guest": -0.59, "nearest_neighbours": [{"element": "Ga", "count": 1, "mean_charge": 0.98, "in_the_perfect_crystal": 0.92}, {"element": "P", "count": 1, "mean_charge": -0.36, "in_the_perfect_crystal": -0.92}]}, "−1": {"guest": -0.75, "nearest_neighbours": [{"element": "Ga", "count": 4, "mean_charge": 1.0, "in_the_perfect_crystal": 0.92}, {"element": "P", "count": 6, "mean_charge": -0.92, "in_the_perfect_crystal": -0.92}]}}}, "second_code": {"method": "Our DFT code repeated the stable states in r²SCAN as single points on VASP's structures and spins, with its own PAW files and its own energies of the elements. It then searched each for a lower electronic state, with the spin free and the atoms held. The structures, the band edges, any change in a larger supercell and any hydrogen-like estimate are taken from the first calculation, so those aren't checked.", "levels_above_valence_band": {"(+1/−1)": {"VASP_eV": 1.62, "dft_eV": 1.61, "difference_as_percent_of_the_gap": 0.0}}, "formation_energy_from_the_elements_in_mid_gap": {"VASP_eV": 2.46, "dft_eV": 2.42, "difference_as_percent": -1.3}, "search_by_charge": {"+1": "It found no state more than 0.05 eV lower.", "−1": "It found no state more than 0.05 eV lower."}}, "g0w0": {"method": "Our DFT code ran G₀W₀ from r²SCAN, without spin–orbit coupling, on the host's own cell, with a k-mesh of 4×4×4, and on the defect's closed shells, with the supercell's 54 sites and one k-point. A closed shell's quasiparticle gives the level with the atoms held, and our own code corrects that for the cell's size, taking its charge as a point. VASP's energy of the relaxation that follows is added where an electron leaves, and subtracted where one arrives. A level that takes several electrons at once is the mean of its steps. These levels weren't converged in the cell's size or checked against measurements, and a d or f level can depend strongly on the functional from which G₀W₀ starts.", "host's_gap_eV": 2.4, "levels": {"(+1/−1)": {"r²SCAN's_level_as_percent_of_HSE06's_gap": 72, "G₀W₀'s_level_above_its_valence_band_eV": 1.66, "as_percent_of_its_gap": 69, "steps": [{"from_charge": 1, "to_charge": 0, "G₀W₀'s_level_with_the_atoms_held_eV": 2.4, "r²SCAN's_relaxation_energy_eV": 0.41, "change_in_a_larger_supercell_eV": -0.04}, {"from_charge": -1, "to_charge": 0, "G₀W₀'s_level_with_the_atoms_held_eV": 0.35, "r²SCAN's_relaxation_energy_eV": 1.27, "doubt": "Relaxed from its copy nearest the initial structure, the final state lies 0.33 eV higher in this supercell, so the relaxation energy is unsure by at least that difference.", "change_in_a_larger_supercell_eV": -0.25}]}}}}, "HSE06": {"method": {"name": "HSE06 supercell at one k-point, with the atoms relaxed from where r²SCAN left them after a search in PBEsol, and corrected for its size, with r²SCAN's changes of energy in a larger supercell of 128 atoms", "program": "Our DFT code, after the semilocal runs in VASP 6.6.1, with our own scripts for the search, the relaxations and the size correction", "known_error": "As it's run here, against 9 measured levels of interstitials (all in Si or Ge), this method was 0.13 eV off on average, or 12% of the gap (28% at worst), where guessing mid-gap is 26% off. Any that it didn't find in the gap (2) count as at its edge. That missed our pass mark, since it lacked over a fifth of the levels. It gave no value for 1 more. The tests of the method as it's run here weren't blind: the calculation, and our rules for which values count, were refined after results on those cases had been seen, though nothing was fitted to them."}, "values": {"host_band_gap_eV": 2.26, "stable_charges": [1, -1], "transition_levels": [{"charges": "+1/-1", "above_valence_band_eV": 1.61, "below_conduction_band_eV": 0.65}]}}, "DD-RSH-CAM": {"method": {"name": "DD-RSH-CAM supercell at one k-point, with the atoms relaxed from where r²SCAN left them after a search in PBEsol, and corrected for its size, with r²SCAN's changes of energy in a larger supercell of 128 atoms", "program": "Our DFT code, after the semilocal runs in VASP 6.6.1, with our own scripts for the search, the relaxations and the size correction", "known_error": "As it's run here, against 9 measured levels of interstitials (all in Si or Ge), this method was 0.23 eV off on average, or 20% of the gap (54% at worst), and mostly too high, where guessing mid-gap is 26% off. Any that it didn't find in the gap (2) count as at its edge. That missed our pass mark, since it lacked over a fifth of the levels. It gave no value for 1 more. The tests of the method as it's run here weren't blind: the calculation, and our rules for which values count, were refined after results on those cases had been seen, though nothing was fitted to them."}, "values": {"host_band_gap_eV": 2.31, "stable_charges": [1, -1], "transition_levels": [{"charges": "+1/-1", "above_valence_band_eV": 1.64, "below_conduction_band_eV": 0.68}]}}}, "agreement": "The functionals r²SCAN, HSE06 and DD-RSH-CAM agree that this defect can turn positive (a donor level) or negative (an acceptor level), and that it is stable at a charge of +1 and −1. A level counts here however deep it is, and needn't dope the crystal. The one level that can be compared is (+1/−1): r²SCAN, HSE06 and DD-RSH-CAM put it 72%, 71% and 71% of the way up their gaps, and differ by 1% of the gap. These results aren't independent: the hybrids start from r²SCAN's structures and spins, or from each other's, and try no other charge, and r²SCAN takes HSE06's band edges.", "formation_energy_from_the_elements_in_mid_gap": {"about": "The guest comes from its element at 0 K, and any atom that it replaces returns to its own, so no compound limits their chemical potentials. The Fermi level is in the middle of HSE06's gap, and each method has its own lowest charge there. The elements have r²SCAN's structures and magnetic orders in each method, but for weak moments and moves worth under 0.05 eV, and any change that r²SCAN found in a larger supercell is added in each. Unless it's noted otherwise, the r²SCAN and rev-vdW-DF2 values are VASP's, shifted by our DFT code's difference from it on single points in r²SCAN. The HSE06 value comes from the same code and supercells as its levels, with no dispersion forces. The rev-vdW-DF2 value comes from single points in VASP on r²SCAN's structures and spins, at each charge within 0.5 eV of the lowest in r²SCAN. HSE06's and rev-vdW-DF2's formation energies haven't been checked against measurements.", "r²SCAN": {"program": "VASP, shifted towards our DFT code", "charge": 1, "energy_eV": 2.42}, "HSE06": {"program": "our DFT code", "charge": 1, "energy_eV": 2.57, "by_charge_with_fermi_level_at_valence_band_top_eV": {"+1": 1.44, "−1": 4.66}}, "rev-vdW-DF2": {"program": "VASP, shifted towards our DFT code", "charge": 1, "energy_eV": 2.11}, "agreement": {"on_the_sign": "they agree", "spread_eV": 0.46, "spread_as_percent_of_the_mean_size": 19}}, "explaining_quantities": {"about": "These are for the first supercell, and the charges that came out stable, except those whose energy is only an estimate. Each functional relaxes from the last one's structure, and stops once it's predicted to gain under 8 meV more (16 in r²SCAN, after its first step), so distances may be a few hundredths of an Å off its own minimum, or still the last one's. One k-point can split bonds that should be equal, by as much as 6% for a soft centre in a narrow gap, and so a splitting of that size doesn't show a real distortion. A guest's move off its site may be false too. Orbitals are Kohn–Sham ones at the supercell's one k-point, which misses the band edges, and count from that functional's own valence-band top with no correction for the cell's charge, so they aren't transition levels. The nearest atoms needn't all be bonded.", "host_band_edges_on_r²SCAN's_structure_with_the_mean_potentials_aligned": {"r²SCAN": {"valence_band_top_eV": 0.0, "conduction_band_bottom_eV": 1.85}, "HSE06": {"valence_band_top_eV": -0.25, "conduction_band_bottom_eV": 2.01}}, "host_static_permittivity_in_r²SCAN_principal_values": [11.4, 11.4, 11.4], "r²SCAN": {"moments_and_shares": "within VASP's atomic spheres", "by_charge": {"+1": {"nearest_atoms_Å": {"P": [2.2, 2.74], "Ga": [2.24, 2.91]}, "largest_move_of_a_host_atom_Å": 0.82, "the_cell's_moment_μB": 0, "highest_filled_orbital": {"eV": -0.24, "percent_on_the_guest": 1}, "lowest_empty_orbital": {"eV": 2.09, "percent_on_the_guest": 2}}, "-1": {"nearest_atoms_Å": {"Ga": [2.39, 2.4, 2.42, 2.42], "P": [2.85, 2.86, 2.86, 2.86, 2.86, 2.87]}, "largest_move_of_a_host_atom_Å": 0.15, "the_cell's_moment_μB": 0, "highest_filled_orbital": {"eV": 0.12, "percent_on_the_guest": 19}, "lowest_empty_orbital": {"eV": 2.3, "percent_on_the_guest": 0}}}}, "HSE06": {"moments_and_shares": "Hirshfeld's and Voronoi's, in our DFT code", "by_charge": {"+1": {"nearest_atoms_Å": {"P": [2.17, 2.74], "Ga": [2.24, 2.92]}, "largest_move_of_a_host_atom_Å": 0.81, "the_cell's_moment_μB": 0, "highest_filled_orbital": {"eV": -0.3, "percent_on_the_guest": 1}, "lowest_empty_orbital": {"eV": 2.56, "percent_on_the_guest": 1}}, "-1": {"nearest_atoms_Å": {"Ga": [2.4, 2.4, 2.42, 2.43], "P": [2.84, 2.84, 2.85, 2.85, 2.85, 2.86]}, "largest_move_of_a_host_atom_Å": 0.14, "the_cell's_moment_μB": 0, "highest_filled_orbital": {"eV": 0.06, "percent_on_the_guest": 14}, "lowest_empty_orbital": {"eV": 2.73, "percent_on_the_guest": 1}}}}, "DD-RSH-CAM": {"moments_and_shares": "Hirshfeld's and Voronoi's, in our DFT code", "by_charge": {"+1": {"nearest_atoms_Å": {"P": [2.17, 2.74], "Ga": [2.23, 2.92]}, "largest_move_of_a_host_atom_Å": 0.81, "the_cell's_moment_μB": 0, "highest_filled_orbital": {"eV": -0.3, "percent_on_the_guest": 1}, "lowest_empty_orbital": {"eV": 2.62, "percent_on_the_guest": 1}}, "-1": {"nearest_atoms_Å": {"Ga": [2.39, 2.4, 2.42, 2.42], "P": [2.84, 2.84, 2.84, 2.84, 2.85, 2.86]}, "largest_move_of_a_host_atom_Å": 0.13, "the_cell's_moment_μB": 0, "highest_filled_orbital": {"eV": 0.07, "percent_on_the_guest": 13}, "lowest_empty_orbital": {"eV": 2.79, "percent_on_the_guest": 1}}}}}, "structure": {"host": {"relaxed_in": "r²SCAN", "relaxed_by": "our DFT code", "cell": {"a": 5.452}, "sites": [["Ga", "4a", 0, 0, 0], ["P", "4c", 0.25, 0.25, 0.25]], "starting_structure": "a measured one from the Crystallography Open Database"}, "defect_in_r²SCAN": {"supercell_vectors_Å": [[-8.178, 0.0, 8.178], [0.0, 8.178, 8.178], [-8.178, 8.178, 0.0]], "the_16_nearest_atoms_from_the_guest_by_charge_Å": {"+1": [["P", 1.56, -0.15, -1.54], ["Ga", -0.78, 1.94, 0.8], ["P", -1.92, 0.19, 1.94], ["Ga", -0.28, -1.32, -2.58], ["Ga", 2.61, -1.31, 0.31], ["P", -1.65, -2.51, -1.03], ["P", 1.06, -2.51, 1.67], ["Ga", -3.06, -1.18, 0.36], ["Ga", -0.33, -1.17, 3.08], ["P", -1.74, 2.92, -1.02], ["P", 1.05, 2.91, 1.76], ["Ga", 2.41, 1.79, -2.39], ["Ga", -0.31, -3.9, 0.33], ["P", -1.66, 0.16, -3.75], ["Ga", -3.05, 1.48, -2.37], ["P", 3.78, 0.16, 1.69]], "-1": [["Ga", -1.38, 1.39, -1.38], ["Ga", 1.38, 1.39, 1.38], ["Ga", -1.4, -1.39, 1.4], ["Ga", 1.4, -1.39, -1.4], ["P", 0.0, -2.85, 0.0], ["P", 2.86, 0.0, -0.01], ["P", -2.86, 0.0, 0.01], ["P", -0.01, 0.0, 2.86], ["P", 0.01, 0.0, -2.86], ["P", 0.0, 2.87, 0.0], ["Ga", 4.11, -1.37, 1.36], ["Ga", 1.36, -1.37, 4.11], ["Ga", 1.36, -4.12, 1.36], ["Ga", -4.12, -1.37, -1.36], ["Ga", -1.36, -4.12, -1.36], ["Ga", -1.36, -1.37, -4.12]]}}}, "notes": {"on all the methods": ["Charges from +1 to −1 were calculated, in a supercell of 54 atoms whose images lie 11.6 Å apart. There, at one mean-value k-point, away from Γ, VASP relaxed 51 defect structures with PBEsol, and then, with r²SCAN, the best at each charge that the defect held. A relaxation stops, often at its first step in the second functional, once it is predicted to gain under 4 meV more in the first or 8 meV in the second (16 after its first step), and that gain is counted. One that runs out of steps may have up to 50 meV left. The size correction (after Kumagai and Oba) uses a static permittivity of 11.4. Of the structures in PBEsol, 36 began from random places, at charges of +1, 0 and −1. Where PBEsol left other forms near the best there, the lowest few were relaxed in r²SCAN too. Last, three in PBEsol began from the best structure of a nearby charge. That stage found no clearly lower state that is counted.", "Only its likeliest places and some random ones were calculated, so a lower one may have been missed.", "A guest that takes a host atom's site, and leaves that atom between the others, can count as this defect too, but the search often misses such forms. The values aren't compared with those of the two as separate defects, which may cost less.", "Only the nearest neighbours are listed, so longer bonds may be left out.", "Every value leaves out spin–orbit coupling, which in r²SCAN narrows the host's gap by 0.03 eV (1%).", "The host was relaxed with its symmetry kept. On a coarser k-mesh that both codes took, VASP's gap with the supercell's PAW files differs from our DFT code's in HSE06 by +0.000 eV (+0.0%), and in DD-RSH-CAM by +0.011 eV (+0.5%).", "DD-RSH-CAM's share of exact exchange comes from the electronic permittivity in r²SCAN, and wasn't made self-consistent. Fitted to the screening in the random-phase approximation on r²SCAN's bands, its inverse range is 1.25 Å⁻¹.", "The search can still miss a lower structure. In 91 settled defects of a random sample, twelve further random starting structures at each charge that they held lowered the least energy at some Fermi level by over 0.1 eV in 11, in r²SCAN's first supercell. The median of those falls was 0.4 eV (17% of the gap), and the largest 1.9 eV. Counting unstable charges too, 27 of 424 states fell by over 0.1 eV. This record's values include no such further random structures.", "To scale any error here, 0.1 eV is 4.4% of this crystal's gap in HSE06. The tests and other runs of ours that the methods' notes cite mostly used earlier builds of the programs."], "on r²SCAN": ["Aligned by the mean electrostatic potential, HSE06's valence-band top lies 0.25 eV below r²SCAN's, and its conduction-band bottom 0.16 eV above r²SCAN's, whose gap is 1.85 eV with the supercell's settings. Unless it is said below, a deep level stays put while those edges move, so its depth changes by that edge's shift.", "With r²SCAN, VASP also relaxed the states that are stable or nearly so in a larger supercell, of 128 atoms whose images lie 15.4 Å apart, and corrected them likewise. That changed their energies by +0.16 eV at +1, +0.12 eV at 0, +0.16 eV at 0 with the electron trapped and −0.13 eV at −1. The results include those changes, while the structures are the first cell's. Any other charge takes the change of the nearest one that was repeated without a trapped carrier. Counting from the valence-band top, the first cell alone gave (+1/−1) at 1.76 eV. A still larger cell might move (+1/−1) and the formation energy by up to as much again, either way.", "The level (+1/−1) takes more than one electron at once (negative U), and there the charge 0 lies 0.16 eV higher with its electron self-trapped (and its self-interaction taken out).", "At a charge of −1, it has 4 Ga at 2.39 to 2.42 Å and 6 P at 2.86 Å. At a charge of +1, it has 1 P at 2.20 Å and 1 Ga at 2.24 Å, and one P atom has moved 0.8 Å away from it.", "From its element at 0 K, whatever else that would form, it costs 1.40 eV less.", "These further numbers aren't settled. The distortion that traps the electron costs 0.47 eV, so that its light would peak at 1.31 eV.", "With the Fermi level at the valence-band top, the formation energy is 4.48 eV at a charge of 0. By these runs that charge is never stable.", "Cl₂ is taken as no richer than at 1000 K and 1 bar, and all else is at 0 K.", "The chemical potentials rest on energies at 0 K in r²SCAN, by our DFT code, of the elements, the host and any competing phases, each relaxed within its symmetry and searched for lower magnetic states in small cells. Those phases were picked from lists of known and predicted crystals by earlier calculations and learned potentials' estimates, so one may have been missed. Unmeasured cells that seem to be only the host with a little of the guest weren't counted.", "The potentials depend on a compound that is made of molecules, and is counted as a solid at 0 K. If it's a gas in a real growth, the defect's cost could differ by an eV or more."], "on HSE06": ["Our DFT code then relaxed the perfect cell and four of the defect's structures in HSE06, on the same lattice. The perfect cell's atoms hardly moved. The valence-band top is the perfect cell's highest level, moved by HSE06's step from its k-point to the true top, and the gap of 2.3 eV is HSE06's by our DFT code.", "At each structure's end our DFT code searched for a lower electronic state, with the net spin free. The atoms were held in that search, so it can miss a state that is lower only once they have moved. For the states that count it found none more than 0.03 eV lower.", "With r²SCAN, VASP also relaxed the states that are stable or nearly so in a larger supercell, of 128 atoms whose images lie 15.4 Å apart, and corrected them likewise. That changed their energies by +0.16 eV at +1, +0.16 eV at 0 and −0.13 eV at −1. HSE06 wasn't run in that cell, and its energies at those charges are given the same changes. A still larger cell might move a level by up to as much again, either way. Any other charge takes the change of the nearest one that was repeated without a trapped carrier. Where its own electron is spread and not trapped, that state takes the change of the one without it.", "As the Fermi level rises through the gap, the defect's charge goes from +1 to −1. (+1/−1) lies 1.61 eV above the valence-band top and 0.65 eV below the conduction-band bottom. It takes more than one electron at once (negative U), and there the charge 0 lies 0.30 eV higher.", "Counting from the valence-band top, the study from r²SCAN's energies, in the same gap, has (+1/−1) at 1.62 eV.", "At a charge of −1, it has 4 Ga at 2.40 to 2.43 Å and 6 P at 2.85 Å. At a charge of +1, it has 1 P at 2.17 Å and 1 Ga at 2.24 Å, and one P atom has moved 0.8 Å away from it.", "The defect's own relaxation in HSE06 gained 0.02 eV at +1, 0.01 eV at 0 and 0.01 eV at −1.", "The following capture's numbers are only for information, and aren't settled, since one of its two states isn't counted as stable. At a charge of −1 the defect can capture a hole from the valence-band top, which frees 1.32 eV. The atoms then rearrange, by 15.8 amu^½ Å in mass-weighted distance, and give 1.33 eV to phonons, which is more than that, so it gives off no light. Of that relaxation, 0.03 eV is the correction for the cell's size, mostly for the ions' polarisation beyond it. The motion and its forces are only those within the cell. An atom moves by 1.5 Å or more, even to the nearest copy of the final structure. Any error in HSE06's gap passes into these energies. So this capture's relaxation probably includes a step from one well to another, which one pair of parabolas doesn't describe, and no phonon energy, Huang–Rhys factor, barrier or width is given. The two charges' structures weren't found in matching places and orientations, and copies that are alike in the crystal can differ in energy in this supercell at its one k-point. So the final state was relaxed again from its copy nearest the initial structure, and ended 0.25 eV higher. The relaxation above is to the state as first found, and is unsure by at least that difference, which is 19% of it. This capture is at the level (0/−1), 1.32 eV above the valence-band top and 0.94 eV below the conduction-band bottom. That isn't among the levels above, since the state at a charge of 0 misses being stable by 0.30 eV where it comes nearest. In that state, with one unpaired electron and 35% of the atoms' spin on one Ga and one P, it has 1 P at 2.11 Å and 1 Ga at 2.39 Å, and one Ga atom has moved 1.1 Å away from it."], "on DD-RSH-CAM": ["Our DFT code then relaxed the perfect cell and four of the defect's structures in DD-RSH-CAM, on the same lattice. The perfect cell's atoms hardly moved. The valence-band top is the perfect cell's highest level, moved by DD-RSH-CAM's step from its k-point to the true top, and the gap of 2.3 eV is DD-RSH-CAM's by our DFT code. DD-RSH-CAM's share of exact exchange falls from 100% at short range to 11% at long range, which is the inverse of the crystal's electronic permittivity, and is half way between at 0.4 Å.", "At each structure's end our DFT code searched for a lower electronic state, with the net spin free. The atoms were held in that search, so it can miss a state that is lower only once they have moved. For the states that count it found none more than 0.03 eV lower.", "With r²SCAN, VASP also relaxed the states that are stable or nearly so in a larger supercell, of 128 atoms whose images lie 15.4 Å apart, and corrected them likewise. That changed their energies by +0.16 eV at +1, +0.16 eV at 0 and −0.13 eV at −1. DD-RSH-CAM wasn't run in that cell, and its energies at those charges are given the same changes. A still larger cell might move a level by up to as much again, either way. Any other charge takes the change of the nearest one that was repeated without a trapped carrier. Where its own electron is spread and not trapped, that state takes the change of the one without it.", "As the Fermi level rises through the gap, the defect's charge goes from +1 to −1. (+1/−1) lies 1.64 eV above the valence-band top and 0.68 eV below the conduction-band bottom. It takes more than one electron at once (negative U), and there the charge 0 lies 0.31 eV higher.", "Counting from the valence-band top, the study from r²SCAN's energies, in HSE06's gap of 2.3 eV, has (+1/−1) at 1.62 eV. That puts (+1/−1) 0.64 eV below HSE06's conduction-band bottom.", "At a charge of −1, it has 4 Ga at 2.39 to 2.42 Å and 6 P at 2.85 Å. At a charge of +1, it has 1 P at 2.17 Å and 1 Ga at 2.23 Å, and one P atom has moved 0.8 Å away from it.", "The defect's own relaxation in DD-RSH-CAM gained 0.02 eV at +1, 0.01 eV at 0 and 0.01 eV at −1.", "The following capture's numbers are only for information, and aren't settled, since one of its two states isn't counted as stable. At a charge of −1 the defect can capture a hole from the valence-band top, which frees 1.33 eV. The atoms then rearrange, by 15.8 amu^½ Å in mass-weighted distance, and give 1.26 eV to phonons, so the emission peaks at 0.07 eV. Of that relaxation, 0.03 eV is the correction for the cell's size, mostly for the ions' polarisation beyond it. The motion and its forces are only those within the cell. An atom moves by 1.5 Å or more, even to the nearest copy of the final structure. Any error in DD-RSH-CAM's gap passes into these energies. So this capture's relaxation probably includes a step from one well to another, which one pair of parabolas doesn't describe, and no phonon energy, Huang–Rhys factor, barrier or width is given. The two charges' structures weren't found in matching places and orientations, and copies that are alike in the crystal can differ in energy in this supercell at its one k-point. So the final state was relaxed again from its copy nearest the initial structure, and ended 0.26 eV higher. The relaxation above is to the state as first found, and is unsure by at least that difference, which is 21% of it. This capture is at the level (0/−1), 1.33 eV above the valence-band top and 0.99 eV below the conduction-band bottom. That isn't among the levels above, since the state at a charge of 0 misses being stable by 0.31 eV where it comes nearest. In that state, with one unpaired electron and 34% of the atoms' spin on one Ga and one P, it has 1 P at 2.11 Å and 1 Ga at 2.39 Å, and one Ga atom has moved 1.1 Å away from it."]}, "run_times": ["HSE06 single point, with a search for lower states, in our DFT code (54 atoms): 11 s on one H100.", "HSE06 relaxation, with a search for lower states, in our DFT code (54 atoms): 16 s on one H100.", "HSE06 band edges of the host in our DFT code (2 atoms): 7 s on 16 vCPUs (AMD EPYC).", "HSE06 relaxation, with a search for lower states, in our DFT code, 5 runs (55 atoms): 247 to 1,145 s each on 8 vCPUs (Intel Xeon).", "DD-RSH-CAM single point, with a search for lower states, in our DFT code (54 atoms): 19 s on one H200.", "DD-RSH-CAM relaxation, with a search for lower states, in our DFT code (54 atoms): 13 s on one H100.", "DD-RSH-CAM band edges of the host in our DFT code (2 atoms): 9 s on 16 vCPUs (AMD EPYC).", "DD-RSH-CAM relaxation, with a search for lower states, in our DFT code, 5 runs (55 atoms): 560 to 1,513 s each on 8 vCPUs (Intel Xeon).", "HSE06 single point, with a search for lower states, in our DFT code (55 atoms): 431 s on 8 vCPUs (Intel Xeon).", "DD-RSH-CAM single point, with a search for lower states, in our DFT code (55 atoms): 797 s on 8 vCPUs (Intel Xeon).", "HSE06 single point of a reference in our DFT code (2 atoms): 5 s on 8 vCPUs (AMD EPYC).", "r²SCAN single point, with a search for lower states, in our DFT code, 3 runs (54 to 55 atoms): 28 to 64 s each on 8 vCPUs (AMD EPYC, Intel Xeon).", "r²SCAN single point of a reference in our DFT code (2 atoms): 4 s on 8 vCPUs (AMD EPYC).", "G₀W₀ of the host in our DFT code (2 atoms): 6 s on 16 vCPUs (AMD EPYC).", "G₀W₀ of a doped supercell in our DFT code, 2 runs (55 atoms): 68 to 228 s each on 16 vCPUs (AMD EPYC, Intel Xeon)."]}